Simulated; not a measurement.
{"formula": "Sr2MgF6", "space_group": "P2_1/c", "property": "elastic stiffness", "method": {"name": "r²SCAN, from the stresses under strains of about 1% with the atoms relaxed, at 0 K", "program": "dft", "known_error": "In our tests of r²SCAN on semiconductors and insulators without moments, the bulk modulus was typically 6% from the measured one (167 crystals), and the shear modulus 4%, mostly too high (57)."}, "notes": ["The constants are the independent ones, in Voigt's notation, with x along a and y in the plane of a and b.", "The first three moduli are a polycrystal's, as Hill's means of Reuss's and Voigt's bounds, and they give the sound speeds and the Debye temperature. The hydrostatic bulk modulus is a single crystal's, in the limit of zero pressure. The minimum conductivity is Cahill's estimate of what vibrations alone would carry in the same solid fully disordered, at high temperature, and isn't the crystal's.", "An elastically stable crystal can still have unstable vibrations.", "The remaining notes are on the crystal's structure and ground state.", "The gap of a halide in r²SCAN is typically 25 to 35% too narrow, by our tests."], "values": {"bulk_modulus_GPa": 43.9, "shear_modulus_GPa": 24.4, "young_modulus_GPa": 61.7, "poisson_ratio": 0.27, "elastically_stable": true, "elastic_constants_GPa": {"C11": 48.5, "C12": 35.4, "C13": 23.5, "C22": 94.7, "C23": 45.5, "C33": 76.7, "C44": 33.1, "C55": 24.5, "C66": 34.3, "C15": 0.3, "C25": -3.1, "C35": 7.1, "C46": 2.8}, "density_g_per_cm3": 3.92, "hydrostatic_bulk_modulus_GPa": 40.2, "bulk_modulus_bounds_GPa": [40.2, 47.6], "shear_modulus_bounds_GPa": [22.7, 26.1], "universal_anisotropy_index": 0.94, "bulk_over_shear_modulus": 1.8, "young_moduli_along_x_y_z_GPa": [34.5, 54.9, 50.8], "linear_compressibilities_along_x_y_z_per_TPa": [16.4, 0.55, 7.91], "longitudinal_sound_speed_km_per_s": 4.41, "transverse_sound_speed_km_per_s": 2.49, "mean_sound_speed_km_per_s": 2.77, "debye_temperature_K": 337, "minimum_lattice_thermal_conductivity_W_per_m_K": 0.87}, "structure": {"cell": {"a": 5.434, "b": 6.415, "c": 9.017, "beta": 122.34}, "sites": [["Sr", "4e", 0.2793, 0.0984, 0.7418], ["Mg", "2a", 0, 0, 0], ["F", "4e", 0.1196, 0.047, 0.2421], ["F", "4e", 0.2014, 0.7222, 0.0639], ["F", "4e", 0.3528, 0.1457, 0.0494]], "relaxed_in": "r²SCAN", "starting_structure": "a calculated one from the Alexandria database"}, "ground_state": {"method": "r²SCAN", "program": "dft", "energy_above_hull_meV_per_atom": 65, "magnetic_order": "none"}, "run_times": {"this_property": ["r²SCAN relaxation in a fixed cell for the elastic constants, 9 runs (18 atoms, 72 k-points): from 10 s (2 steps) to 21 s (4 steps) on 16 vCPUs (AMD EPYC), summing to 2.2 min."]}}